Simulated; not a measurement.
{"formula": "VO", "space_group": "Pmmn", "property": "sound speeds, the Debye temperature, and rough estimates of the thermal conductivity", "method": {"name": "Christoffel's equation for sound, starting from the crystal as relaxed in revPBE", "program": "dft", "run_in": "revPBE", "by_quantity": ["Debye temperature, longitudinal speed of sound, transverse speed of sound: revPBE, from the elastic constants"], "in_general": "The elastic constants, from strained cells in the ground state's own method, give the speeds and the Debye temperature. Cahill's model gives the conductivity of a glass, and Slack's formula a rough one for the crystal, with no scattering calculated and the anharmonicity guessed from Poisson's ratio. In our test on 51 measured crystals, with r²SCAN's elastic constants, Slack's was typically off by a factor of 2.6, either way. The ground state's own program gives the stresses. Our own scripts fit the elastic constants to them, and apply the published formulas.", "caveats": ["Real VO has many of both its V and its O sites empty. This is the ideal structure, with none empty."]}, "values": {"longitudinal_sound_speed_of_a_polycrystal_in_km/s": 6.46, "shear_sound_speed_of_a_polycrystal_in_km/s": 3.07, "Debye_mean_of_the_sound_speeds_in_km/s": 2.94, "highest_sound_speed_in_any_direction_in_km/s": 8.53, "lowest_sound_speed_in_any_direction_in_km/s": 1.11, "acoustic_impedance_of_a_polycrystal_in_MRayl": 36.6, "Debye_temperature_from_the_elastic_constants_in_K": 408, "least_lattice_thermal_conductivity_at_300_K_by_Cahill's_model_in_W/(m_K)": 1.25, "lattice_thermal_conductivity_at_300_K_by_Slack's_formula_in_W/(m_K)": 4.1}, "structure": {"origin_choice": 2, "cell": {"a": 3.203, "b": 4.228, "c": 2.901}, "sites": [["V", "2a", 0.25, 0.25, 0.1901], ["O", "2b", 0.25, 0.75, 0.3006]], "relaxed_in": "revPBE", "starting_structure": "a calculated one from the Materials Project"}, "notes_on_the_results": {"notes": ["Sound, from the elastic constants by the DFT code's revPBE: in a polycrystal 6.46 km/s lengthwise and 3.07 in shear, from a bulk modulus of 165 GPa, a shear modulus of 53.4 GPa and a density of 5.66 g/cm³. Its acoustic impedance is 36.6 MRayl.", "The three waves' speeds in km/s are 7.83, 5.51 and 1.91 along a; 8.04, 1.91 and 1.11 along b; 6.43, 5.51 and 1.11 along c. Over all directions they range from 1.11 to 8.53.", "Debye temperature: 408 K, from a mean speed of 2.94 km/s, which is over the single crystal's directions and weights the slowest waves most.", "Cahill's model gives 1.25 W/(m K) at 300 K for the conductivity that its lattice would have as a glass, which is roughly the least that it could have.", "Slack's formula gives 4.1 W/(m K) at 300 K, for 4 atoms in the primitive cell and a Grüneisen parameter of 2.16, which is only guessed from Poisson's ratio, 0.35. No scattering of phonons was calculated."]}, "run_times": {"this_calculation": ["revPBE relaxation in a fixed cell for the elastic constants, 7 runs (8 atoms, 630 k-points, spin-polarised): from 5 s (1 step) to 24 s (5 steps) on 16 vCPUs (AMD EPYC), summing to 2.0 min."]}}